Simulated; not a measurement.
{"formula": "Y3IrSn3", "space_group": "C2/m", "property": "orbital make-up of the electronic states", "method": {"name": "r²SCAN, with Löwdin's projections of the states", "program": "our DFT code", "known_error": "In our tests on 61 crystals, our DFT code and VASP agreed within 0.05 eV on a centre and 1 point on a share nine times in ten, but another choice of orbitals often changes a share by 10 to 60% of itself, and typically moves a centre by 0.1 eV, or by 0.3 for an early metal's d and 0.7 for a metal's p."}, "notes": ["Our DFT code projects the states on free atoms' orbitals, made orthogonal by Löwdin's method, and our own script averages over energy, so counts and shares are approximate.", "A shell's centre is the mean energy of the middle 80% of its filled states, over all its element's atoms, and its marks are the means around their 10% and 90% points. Its count includes its share of the bonds, so a formally empty shell has one too.", "Energies are from the Fermi level, and states are counted down to −12 eV, or −17 for Y 4d, Sn 5s and Sn 5p. A shell may have gaps between its marks, so its centre is a mean and needn't be a level. Weight in a distant band can pull a mark far out, and the centre too.", "Densities of states are of both spins, and are converged to about 5%, except beside narrow peaks and in dips. Those at the Fermi level are averaged over about 0.1 eV, so beside a steep edge they take in its tail.", "The rest of the states lies in shells that aren't named, such as most elements' outer s, or in no orbital, as between the atoms. Most metals' empty p shells aren't projected on, so their neighbours' counts and shares take in part of that weight.", "The d shell of Y is wide enough to take in part of the neighbours' states, so its weight in the filled states and at the Fermi level can be too high.", "These states are calculated without spin–orbit coupling, which would split Ir 5d and Sn 5p."], "structure": {"cell": {"a": 11.084, "b": 4.475, "c": 14.956, "beta": 109.23}, "sites": [["Y", "4i", 0.02, 0, 0.3802], ["Y", "4i", 0.0994, 0, 0.9226], ["Y", "4i", 0.2368, 0, 0.2423], ["Ir", "4i", 0.2554, 0, 0.618], ["Sn", "4i", 0.3514, 0, 0.4664], ["Sn", "4i", 0.3739, 0, 0.9235], ["Sn", "4i", 0.4793, 0, 0.766]], "relaxed_in": "r²SCAN", "starting_structure": "a calculated one from the Alexandria database"}, "values": {"filled_shells": {"Y 4d": {"electrons_per_atom": 2.1, "centre_eV": -2.07, "lower_mark_eV": -6.4, "upper_mark_eV": -0.2}, "Ir 5d": {"electrons_per_atom": 8.2, "centre_eV": -2.56, "lower_mark_eV": -4.0, "upper_mark_eV": -1.2}, "Sn 5s": {"electrons_per_atom": 1.3, "centre_eV": -7.83, "lower_mark_eV": -9.4, "upper_mark_eV": -4.2}, "Sn 5p": {"electrons_per_atom": 2.9, "centre_eV": -2.73, "lower_mark_eV": -5.5, "upper_mark_eV": -0.9}}, "states_at_the_fermi_level_per_eV_per_atom": 0.63, "mean_states_per_eV_per_atom_in_ranges_from_the_fermi_level": {"−1.5 to 0 eV": 0.58, "−0.3 to 0 eV": 0.69, "0 to 0.3 eV": 0.57, "0 to 1.5 eV": 0.46}, "shares_at_the_fermi_level_percent": {"Y 4d": 58, "Sn 5p": 23, "Ir 5d": 12, "Sn 5s": 1, "the rest": 6}, "states_at_the_fermi_level_per_eV_per_atom_of_its_element": {"Y 4d": 0.86, "Ir 5d": 0.51, "Sn 5s": 0.02, "Sn 5p": 0.34}}, "ground_state": {"method": "r²SCAN", "program": "our DFT code", "energy_above_hull_meV_per_atom": 20, "magnetic_order": "none"}, "notes_on_the_results": {"notes": ["Within 1.5 eV of the Fermi level the density of states, per eV and atom and averaged over about 0.1 eV, is highest (1.01) at the lower end of that range. Within 1.5 eV of the Fermi level it is lowest (0.36) at +1.25 eV."]}, "run_times": {"this_property": ["Our DFT code, r²SCAN single point with density of states (14 atoms, 9×9×9 k-mesh, 16×16×16 k-mesh for the density of states): 4.4 min on 16 vCPUs (AMD EPYC)."]}}